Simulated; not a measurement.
{"formula": "Sr2CdIrO6", "space_group": "C2/m", "property": "magnetic ground state among collinear orders", "method": {"name": "r²SCAN", "program": "dft", "known_error": "On insulators without a U in our tests, it told rightly whether a magnet has a net moment or is an antiferromagnet in 124 of 135, missed measured ordered moments by 0.4 μB on average, and gave an order to 9 of 22 that really have none. Its competing phases and elements may have used any of our builds. Put on one zero, their energies agreed within 0.13 meV per atom in nine of ten, but about one magnetic run in fifty ended in another state."}, "notes": ["The moments are spins alone, and a site's is that within a sphere whose radius is about 0.4 of its atom's shortest bond. That holds only a third to three quarters of a 4d or 5d ion's spin.", "A label such as O1 counts that element's sites, in the structure's order.", "The values with spin–orbit coupling rest on a further run, with no atom moved and the spins started along c. All the others leave it out.", "With spin–orbit coupling a gap in r²SCAN is usually too narrow, so it needn't be nearer the real one than the gap without.", "The magnetic orders were compared without spin–orbit coupling, which is strong on Ir, and can change which is lowest."], "caution": "Some of these results are doubtful; see the notes after them.", "values": {"magnetic_order": "antiferromagnetic", "kind_of_order_is_decided_in_this_method": true, "net_moment_μB_per_formula_unit": 0.0, "site_moments_μB": {"Ir": [1.17, -1.17], "O1": [0.18, -0.18], "O2": [0.16, -0.16]}, "with_spin_orbit": {"sizes_of_spin_moments_μB": {"Ir": 1.1, "O": 0.16}}, "without_it_on_the_same_k_points": {"sizes_of_spin_moments_μB": {"Ir": 1.17, "O": 0.17}}, "list_of_orders": [{"order": "the ground state's order (spins opposed in 2/3 of the Ir–Ir pairs at 5.71 Å, half at 5.82 Å and all at 5.85 Å)", "energy_meV_per_magnetic_atom": -26}, {"order": "spins opposed in 2/3 of the Ir–Ir pairs at 5.71 Å, half at 5.82 Å and none at 5.85 Å", "energy_meV_per_magnetic_atom": -24}, {"order": "spins opposed in 2/3 of the Ir–Ir pairs at 5.71 Å, all at 5.82 Å and none at 5.85 Å", "energy_meV_per_magnetic_atom": -16.3}, {"order": "spins opposed in none of the Ir–Ir pairs at 5.71 Å, all at 5.82 Å and all at 5.85 Å", "energy_meV_per_magnetic_atom": -15.8}, {"order": "parallel spins", "energy_meV_per_magnetic_atom": 0}]}, "structure": {"cell": {"a": 9.881, "b": 5.705, "c": 5.848, "beta": 124.59}, "sites": [["Sr", "4i", 0.2467, 0, 0.7358], ["Cd", "2a", 0, 0, 0], ["Ir", "2d", 0, 0.5, 0.5], ["O", "4i", 0.2733, 0, 0.1853], ["O", "8j", 0.0508, 0.2635, 0.3239]], "relaxed_in": "r²SCAN", "starting_structure": "a calculated one from the Alexandria database"}, "ground_state": {"method": "r²SCAN", "program": "dft", "energy_above_hull_meV_per_atom": 10}, "notes_on_the_results": {"notes": ["By their coarse meshes of k-points, the list's energies can be several meV off.", "The crystal lies 10 meV per atom above another structure of this formula, one from Alexandria in space group P2_1/c.", "Spins are opposed in 2/3 of the Ir–Ir pairs at 5.71 Å and in half at 5.83 Å. The spins form alternating (1 1 −1) layers, 4.1 Å apart.", "This is the lowest state found from seven collinear starts. The list's distances and energies, per Ir, are from rougher runs with fewer k-points, on the structure relaxed from parallel spins. With the two compared states relaxed and with the full k-points, this state lies 27 meV per Ir below parallel spins. The list leaves out further states, from −8.6 up.", "In its magnetic order, a distortion shifts atoms by up to 0.01 Å, which is averaged out in the structure that is given.", "Without a U, the gap in r²SCAN of a compound with moments on an open d shell can be several times too narrow."]}}